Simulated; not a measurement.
{"material": "amorphous SiO₂/largely crystalline HfO₂ with an oxide layer of 75% Lu and 25% Ga", "family": "dipole layers between amorphous silica and largely crystalline hafnia", "design": {"dopant": "Ga", "codopant": "Lu", "share": 75}, "added_cations_1e14_per_cm2": {"Ga": 1.81, "Lu": 5.44}, "method": "Learned potentials made this structure. NEP89 quenched the two films, and PET-MAD relaxed them, and then, with every mass set to 25 u, melted the middle of the stack at 5000 K, held it at 3200 K for 4.5 ps, cooled it to 1400 K in 9 ps and then to 100 K, and relaxed it. r²SCAN at 500 eV (PAW, Γ point, dipole correction) then relaxed it for up to 12 steps, towards 0.12 eV/Å. Atoms tagged 0 stayed where the potentials put them, and those tagged 2 moved as one body. The undoped stacks' and crystalline oxides' values were calculated beforehand in the DFT code, with the same PAW files. A threshold shift is the vacuum step of a blank, which is the same stack with a layer of HfO₂, less this stack's.", "check_against_measurements": "This method missed its check: for six elements, differences between mean shifts were 0.32 V off, where 0.25 was allowed and predicting no change gives 0.44. That supports a large change's direction, and not its size. The other quantities are unchecked. No measured shift was compared for Ga. No measured shift was compared for Lu.", "limits": "There is no silicon channel, gate metal or fixed charge, and the layer was put at the interface by hand. The potentials have no explicit long-range electrostatics. PET-MAD's energies favour large dipoles more than r²SCAN's do, so it probably exaggerates differences between layers. The slab's free faces can set its gap. The melt's height is fixed by an assumed volume for each oxide, which the added thickness mostly repeats.", "note": "This is one small glass. Its step scatters from glass to glass by 0.6 to 1.2 V, depending on the layer, so only the mean of many is a prediction. A state's shares are as the DFT code divides it among the atoms, and another division would give other shares.", "zero_of_the_shifts": "The blank only adds HfO₂ to HfO₂, which should shift nothing, yet its vacuum step lies 0.26 ± 0.05 V from that of the stack with no layer, for an unknown cause. So the zero of these shifts is unsure by about that much, and those from the blank were mostly more negative than the measured ones. This layer's mean shift is negative from the blank and positive from the stack with no layer, so the calculation doesn't show which way it moves a threshold.", "threshold_shift_of_all_cells_V": {"mean": -0.138, "standard_error": 0.07, "cells": 128, "mean_from_the_stack_with_no_layer": 0.127}, "r2SCAN": {"vacuum_step_hafnia_less_silica_eV": -0.938, "slab_gap_eV": 3.758, "highest_filled_state_shares": {"O": 0.94, "Si": 0.02, "Hf": 0.0, "Lu": 0.04, "Ga": 0.0}, "lowest_empty_state_shares": {"O": 0.45, "Si": 0.01, "Hf": 0.45, "Lu": 0.06, "Ga": 0.02}, "threshold_shift_V": -0.621, "largest_force_left_eV_per_angstrom": 0.053, "dopants": {"Ga": {"effective_coordination_number": 3.88, "oxygen_bond_angstrom": 1.848, "share_of_its_oxygens_on_Si": 0.62, "share_of_its_oxygens_on_Hf": 0.12}, "Lu": {"effective_coordination_number": 5.09, "oxygen_bond_angstrom": 2.209, "share_of_its_oxygens_on_Si": 0.36, "share_of_its_oxygens_on_Hf": 0.68}}, "Si_O_Si_bridges": 40, "oxygens_on_one_Si": 16, "O_O_bonds": 0}, "structure_from_the_learned_potentials": {"cell_angstrom": [10.5, 10.5, 29.0], "elements": "O O Si O O O O Si Si O O Si O O O Si O O Si Si Si O O Si O O O Si O O Si Si O O O O O Si Si O O O Si Si O O Si O O Si O O O O O O O O O Si O Si Si O O O O Si Si O O Si O Hf O Hf O Hf Hf O O Hf Hf O O O O Hf O O O O O O O Hf O Hf O Hf O Hf O O Hf O O Hf O O O Hf O Hf O O O O O Hf O O O Hf O O O O Hf Hf O Hf Hf Hf O O O Hf O O O O O Hf O Lu O O O O O O Lu O O O Lu Ga Ga Lu Lu O O Lu", "tags": "01110100010100111001001000001100110001001010111011101010000110101111011111221112112122221122211211111212211122222222111112111212122112122221122211111111111111111111", "positions_angstrom": [[2.293, 9.936, 7.314], [7.754, 0.64, 10.322], [4.092, 6.89, 11.844], [2.556, 4.979, 11.026], [10.026, 10.475, 7.519], [5.412, 6.467, 15.165], [7.614, 9.796, 6.211], [3.198, 8.731, 6.72], [0.568, 2.601, 8.787], [5.271, 3.774, 14.22], [9.346, 1.275, 5.422], [3.901, 1.252, 11.243], [1.461, 1.271, 8.795], [9.196, 4.045, 5.554], [2.783, 2.877, 13.669], [6.458, 6.557, 9.945], [4.897, 6.418, 10.544], [6.15, 9.936, 8.366], [1.002, 10.329, 8.214], [8.556, 1.346, 13.623], [3.392, 6.002, 7.596], [3.493, 7.612, 7.873], [4.154, 5.718, 12.972], [0.441, 7.893, 5.92], [5.853, 1.203, 6.404], [0.282, 7.858, 7.561], [1.754, 5.787, 7.663], [6.083, 5.442, 6.862], [8.634, 2.263, 12.237], [5.108, 0.31, 10.602], [0.398, 6.431, 8.372], [9.341, 2.633, 6.343], [6.835, 8.085, 10.361], [4.682, 1.546, 12.67], [2.081, 8.043, 5.648], [0.166, 2.857, 7.245], [4.703, 9.292, 6.238], [3.016, 4.024, 9.806], [6.062, 10.117, 6.75], [10.09, 9.16, 5.338], [4.359, 1.672, 15.46], [6.029, 2.026, 8.865], [9.471, 8.476, 16.665], [9.2, 10.286, 6.114], [1.001, 9.488, 9.654], [1.524, 3.74, 9.269], [1.081, 10.112, 11.172], [9.614, 5.577, 7.776], [2.537, 0.384, 11.389], [4.265, 2.359, 13.987], [9.681, 2.549, 9.694], [6.267, 6.156, 8.305], [2.534, 7.32, 11.627], [4.55, 5.86, 6.395], [3.692, 2.654, 10.412], [10.116, 6.56, 5.408], [7.469, 5.895, 6.088], [5.995, 3.833, 6.866], [8.076, 2.392, 7.323], [6.3, 0.57, 9.521], [4.825, 8.123, 12.656], [9.087, 5.544, 6.199], [9.078, 1.541, 10.811], [3.85, 4.76, 8.566], [6.069, 9.646, 14.418], [0.264, 5.814, 12.331], [7.448, 5.58, 10.804], [1.419, 6.147, 11.29], [6.465, 2.39, 7.348], [7.87, 8.274, 16.647], [0.575, 6.542, 9.934], [4.536, 5.28, 14.436], [2.723, 7.636, 15.919], [8.177, 0.392, 19.496], [4.733, 0.532, 21.652], [8.225, 1.794, 23.231], [9.717, 1.532, 14.724], [1.337, 3.48, 19.077], [7.29, 3.719, 18.333], [6.471, 2.945, 23.66], [8.334, 7.645, 12.888], [3.256, 1.487, 17.335], [9.971, 4.379, 22.129], [4.64, 5.617, 17.539], [4.732, 5.781, 21.647], [9.978, 0.503, 23.605], [1.222, 0.537, 21.648], [4.727, 7.041, 23.228], [2.567, 3.435, 17.253], [7.752, 2.241, 19.517], [9.981, 8.194, 23.658], [8.228, 8.51, 21.845], [4.73, 8.508, 21.84], [6.504, 9.862, 19.866], [1.396, 1.476, 16.114], [4.726, 1.794, 23.231], [0.974, 5.179, 17.816], [4.509, 5.786, 19.58], [6.114, 4.563, 19.773], [4.462, 8.572, 14.698], [3.212, 4.946, 15.296], [1.223, 1.794, 23.23], [10.154, 8.38, 15.12], [1.222, 3.261, 21.838], [1.224, 7.044, 23.225], [3.13, 9.913, 14.538], [8.107, 4.838, 14.551], [9.802, 1.466, 16.778], [6.482, 0.503, 23.603], [4.725, 3.255, 21.836], [2.974, 5.752, 23.59], [9.978, 9.631, 22.132], [8.221, 5.787, 21.648], [2.974, 4.374, 22.126], [8.222, 3.26, 21.84], [1.216, 5.785, 21.645], [0.126, 1.699, 18.69], [2.565, 1.778, 19.262], [2.42, 10.162, 17.693], [1.785, 3.361, 15.284], [9.982, 9.844, 19.956], [2.975, 8.192, 23.656], [3.031, 9.575, 20.031], [4.74, 9.421, 18.907], [9.107, 3.354, 17.155], [6.476, 5.752, 23.604], [10.322, 4.515, 19.96], [6.475, 8.193, 23.662], [2.712, 6.024, 17.042], [6.481, 9.627, 22.134], [8.233, 0.536, 21.65], [1.342, 0.147, 19.467], [6.243, 7.034, 17.099], [6.474, 4.378, 22.131], [2.707, 6.89, 18.904], [9.973, 2.945, 23.658], [2.975, 0.502, 23.598], [8.227, 7.041, 23.232], [2.974, 2.943, 23.656], [2.911, 4.473, 19.97], [8.041, 0.612, 17.395], [1.227, 8.511, 21.834], [9.972, 5.753, 23.6], [2.978, 9.627, 22.131], [6.373, 3.002, 16.75], [6.253, 0.48, 16.122], [0.396, 4.588, 15.064], [5.562, 7.502, 19.006], [10.224, 9.877, 17.082], [5.141, 8.858, 16.826], [4.994, 0.701, 17.956], [8.482, 10.285, 13.157], [1.59, 9.476, 15.795], [10.351, 0.672, 11.228], [10.128, 7.293, 17.578], [7.597, 5.612, 17.507], [9.524, 5.322, 16.42], [9.677, 8.793, 13.342], [7.018, 3.529, 15.11], [8.679, 5.6, 12.504], [0.64, 6.492, 19.525], [0.705, 9.131, 12.419], [7.193, 1.785, 14.442], [6.79, 9.024, 12.238]]}, "structure_after_r2SCAN": {"cell_angstrom": [10.5, 10.5, 29.0], "elements": "O O Si O O O O Si Si O O Si O O O Si O O Si Si Si O O Si O O O Si O O Si Si O O O O O Si Si O O O Si Si O O Si O O Si O O O O O O O O O Si O Si Si O O O O Si Si O O Si O Hf O Hf O Hf Hf O O Hf Hf O O O O Hf O O O O O O O Hf O Hf O Hf O Hf O O Hf O O Hf O O O Hf O Hf O O O O O Hf O O O Hf O O O O Hf Hf O Hf Hf Hf O O O Hf O O O O O Hf O Lu O O O O O O Lu O O O Lu Ga Ga Lu Lu O O Lu", "tags": "01110100010100111001001000001100110001001010111011101010000110101111011111221112112122221122211211111212211122222222111112111212122112122221122211111111111111111111", "positions_angstrom": [[2.293, 9.936, 7.314], [7.746, 0.615, 10.305], [4.071, 7.078, 11.684], [2.543, 5.044, 10.989], [10.026, 10.475, 7.519], [5.416, 6.656, 14.943], [7.614, 9.796, 6.211], [3.198, 8.731, 6.72], [0.568, 2.601, 8.787], [5.294, 3.95, 14.045], [9.346, 1.275, 5.422], [3.92, 1.304, 11.196], [1.461, 1.271, 8.795], [9.196, 4.045, 5.554], [2.829, 3.039, 13.419], [6.425, 6.645, 9.894], [4.821, 6.646, 10.35], [6.15, 9.936, 8.366], [1.002, 10.329, 8.214], [8.548, 1.479, 13.498], [3.392, 6.002, 7.596], [3.493, 7.612, 7.873], [4.256, 5.862, 12.74], [0.441, 7.893, 5.92], [5.853, 1.203, 6.404], [0.282, 7.858, 7.561], [1.754, 5.787, 7.663], [6.083, 5.442, 6.862], [8.603, 2.357, 12.101], [5.096, 0.31, 10.568], [0.398, 6.431, 8.372], [9.341, 2.633, 6.343], [6.882, 8.154, 10.273], [4.764, 1.662, 12.56], [2.081, 8.043, 5.648], [0.166, 2.857, 7.245], [4.703, 9.292, 6.238], [2.996, 4.053, 9.798], [6.062, 10.117, 6.75], [10.09, 9.16, 5.338], [4.38, 1.877, 15.285], [6.029, 2.026, 8.865], [9.448, 8.685, 16.522], [9.2, 10.286, 6.114], [1.02, 9.499, 9.66], [1.498, 3.75, 9.29], [1.106, 10.178, 11.155], [9.614, 5.577, 7.776], [2.549, 0.456, 11.362], [4.299, 2.541, 13.813], [9.649, 2.558, 9.625], [6.267, 6.156, 8.305], [2.489, 7.427, 11.534], [4.55, 5.86, 6.395], [3.696, 2.69, 10.361], [10.116, 6.56, 5.408], [7.469, 5.895, 6.088], [5.995, 3.833, 6.866], [8.076, 2.392, 7.323], [6.294, 0.571, 9.503], [4.78, 8.321, 12.478], [9.087, 5.544, 6.199], [9.063, 1.558, 10.742], [3.85, 4.76, 8.566], [6.072, 9.808, 14.228], [0.275, 5.914, 12.322], [7.32, 5.626, 10.79], [1.415, 6.208, 11.262], [6.465, 2.39, 7.348], [7.842, 8.534, 16.49], [0.528, 6.562, 9.928], [4.56, 5.457, 14.226], [2.692, 7.846, 15.652], [8.153, 0.553, 19.226], [4.717, 0.725, 21.355], [8.209, 1.987, 22.934], [9.763, 1.72, 14.511], [1.318, 3.688, 18.789], [7.346, 3.929, 18.129], [6.455, 3.138, 23.362], [8.326, 7.766, 12.744], [3.244, 1.671, 17.106], [9.955, 4.573, 21.831], [4.64, 5.792, 17.271], [4.716, 5.975, 21.349], [9.962, 0.697, 23.308], [1.205, 0.73, 21.35], [4.711, 7.235, 22.931], [2.54, 3.628, 16.985], [7.736, 2.4, 19.251], [9.964, 8.388, 23.361], [8.212, 8.703, 21.547], [4.714, 8.702, 21.542], [6.488, 10.022, 19.587], [1.406, 1.652, 15.866], [4.71, 1.987, 22.934], [0.981, 5.425, 17.541], [4.516, 5.96, 19.304], [6.128, 4.756, 19.531], [4.442, 8.77, 14.513], [3.193, 5.152, 15.026], [1.206, 1.988, 22.932], [10.118, 8.446, 14.997], [1.206, 3.454, 21.541], [1.208, 7.238, 22.927], [3.169, 10.156, 14.335], [8.089, 5.013, 14.405], [9.802, 1.685, 16.558], [6.465, 0.697, 23.305], [4.708, 3.449, 21.539], [2.958, 5.945, 23.293], [9.962, 9.825, 21.834], [8.204, 5.981, 21.35], [2.957, 4.568, 21.828], [8.206, 3.454, 21.543], [1.2, 5.978, 21.347], [0.114, 1.903, 18.442], [2.531, 1.972, 19.002], [2.414, 10.335, 17.408], [1.786, 3.521, 15.019], [9.966, 10.019, 19.672], [2.959, 8.385, 23.359], [2.994, 9.761, 19.754], [4.702, 9.576, 18.66], [9.132, 3.578, 16.938], [6.459, 5.945, 23.307], [10.293, 4.726, 19.657], [6.459, 8.387, 23.364], [2.722, 6.234, 16.775], [6.464, 9.82, 21.836], [8.217, 0.73, 21.352], [1.319, 0.324, 19.172], [6.251, 7.223, 16.872], [6.457, 4.572, 21.833], [2.742, 7.116, 18.626], [9.956, 3.139, 23.361], [2.959, 0.696, 23.301], [8.21, 7.235, 22.935], [2.958, 3.137, 23.359], [2.887, 4.683, 19.67], [8.053, 0.812, 17.128], [1.211, 8.705, 21.537], [9.955, 5.946, 23.303], [2.962, 9.821, 21.834], [6.379, 3.194, 16.598], [6.244, 0.63, 15.946], [0.353, 4.688, 14.854], [5.568, 7.667, 18.763], [10.234, 10.091, 16.85], [5.117, 9.026, 16.6], [4.97, 0.859, 17.74], [8.485, 10.407, 13.083], [1.551, 9.699, 15.489], [10.346, 0.709, 11.167], [10.067, 7.523, 17.468], [7.611, 5.82, 17.255], [9.552, 5.55, 16.212], [9.651, 8.894, 13.242], [7.015, 3.7, 14.966], [8.662, 5.71, 12.399], [0.667, 6.721, 19.275], [0.751, 9.27, 12.465], [7.206, 1.949, 14.315], [6.788, 9.178, 12.11]]}, "run_times": ["melt and quench of 2 cells with the learned potential PET-MAD, 64 runs (164 atoms): 2,304 to 6,166 s each on 4 vCPUs (AMD EPYC, Intel Xeon).", "r²SCAN relaxation, 128 runs (164 atoms): 111 to 1,505 s each on 16 vCPUs (AMD EPYC, Intel Xeon).", "HSE06 single point, 4 runs (164 atoms): 470 to 1,416 s each on 16 vCPUs (AMD EPYC, Intel Xeon)."]}